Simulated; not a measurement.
{"formula": "Cu2CdGeTe2S2", "space_group": "C2", "property": "point defect", "of": {"defect": "Er on Cd's site"}, "method": {"name": "r²SCAN supercell at one k-point, searched from several starting structures in PBEsol, corrected for its size, and set against HSE06's band edges, with the 4f electrons of Er held in the core, as many as Er³⁺ has", "program": "VASP 6.6.1, with our DFT code for the band edges and the permittivity, and pydefect 0.10.1 for the correction", "known_error": "This sort of defect wasn't checked systematically, but donors' levels deeper than 0.1 eV were 0.4 eV from measured ones on average, and anion vacancies' 0.6 eV; any level at which the 4f shell of Er gains or loses an electron is missing, and so is any charge that needs one; formation energies were 0.5 eV off for Schottky and Frenkel pairs, nearly all in halides, and a like calculation of neutral oxygen vacancies was 0.8 eV off."}, "notes": ["The remaining notes are on the crystal's structure and ground state.", "r²SCAN puts Cu's and Ag's filled d levels too high, so such a compound's gap is typically 0.6 to 1.1 eV too narrow, and can close."], "caution": "Some of these results are doubtful; see the notes after them.", "values": {"host_band_gap_eV": 1.04, "stable_charges": [1, -1], "further_charges_may_be_stable": true, "transition_levels": [{"charges": "+1/-1", "above_valence_band_eV": 0.95, "below_conduction_band_eV": 0.09}], "formation_energy_with_fermi_level_at_valence_band_top_eV": {"+1": 1.17, "0": 2.21, "-1": 3.08}, "formation_energy_with_fermi_level_in_mid_gap_eV": 1.69, "growth_for_these_energies": {"favours_the_defect": "most", "chemical_potentials_from_elements_at_0_K_eV": {"Er": -4.94, "Cd": -1.0}, "in_equilibrium_with": ["the phases into which the crystal would decompose, in its place", "elemental Ge", "solid CdTe from the Materials Project", "solid GeTe from Alexandria", "solid Cu₅Ge₂S₇ (structure by analogy)", "solid Cu₅Ge₂Te₇ (structure by analogy)", "solid Er₂CdS₄ from the Materials Project"]}, "capture_of_a_carrier": {"charge_before": -1, "captures": "hole", "zero_phonon_line_eV": 0.86, "relaxation_energy_eV": 0.21, "mean_phonon_energy_meV": 18, "huang_rhys_factor": 11.9, "classical_barrier_to_nonradiative_capture_eV": 0.5, "emission_peak_if_radiative_eV": 0.65, "emission_width_at_300_K_eV": 0.25}}, "structure": {"cell": {"a": 12.505, "b": 5.831, "c": 5.839, "beta": 116.08}, "sites": [["Cu", "4c", 0.2502, 0, 0.3031], ["Cd", "2a", 0, 0.479, 0], ["Ge", "2b", 0, 0.0397, 0.5], ["Te", "4c", 0.142, 0.7794, 0.8721], ["S", "4c", 0.1306, 0.2427, 0.3984]], "relaxed_in": "r²SCAN", "starting_structure": "a calculated one from the Open Quantum Materials Database"}, "ground_state": {"method": "r²SCAN", "program": "our DFT code", "energy_above_hull_meV_per_atom": 41, "magnetic_order": "none"}, "notes_on_the_results": {"notes": ["Charges from +1 to −1 were calculated, in a supercell of 48 atoms whose images lie 10.8 Å apart. There, at one mean-value k-point, away from Γ, VASP relaxed twelve defect structures with PBEsol, and then, with r²SCAN, the best at each charge that the defect held. A relaxation stops, often at its first step in the second functional, once it is predicted to gain under 4 meV more in the first or 8 meV in the second, and that gain is counted. One that runs out of steps may have up to 50 meV left. The size correction (after Kumagai and Oba) uses a static permittivity of 12.1 to 13.6 by axis, from our DFT code's perturbation theory with r²SCAN. That functional gives this crystal a direct gap of only 0.41 eV, so the permittivity is a rough one, from a coarse k-mesh that avoids the points of high symmetry.", "Aligned by the mean electrostatic potential, HSE06's valence-band top lies 0.51 eV below r²SCAN's, and its conduction-band bottom 0.12 eV above r²SCAN's, whose gap is 0.41 eV with the supercell's settings. These values leave out spin–orbit coupling, which narrows the ground state's gap by 0.05 eV. Unless it is said below, a deep level stays put while those edges move, so its depth changes by that edge's shift.", "The level (+1/−1) takes more than one electron at once, but there the charge 0 lies 0.09 eV higher, so near that a negative U isn't shown.", "At a charge of +1, it has 2 S at 2.57 to 2.63 Å and 2 Te at 2.94 to 3.25 Å, where Cd had 2 S at 2.58 Å and 2 Te at 2.82 Å, and lies 0.9 Å off the site. At a charge of −1, it has 2 S at 2.47 to 2.66 Å, 1 Ge at 2.90 Å and 2 Te at 3.01 to 3.17 Å, where Cd had 2 S at 2.58 Å and 2 Te at 2.82 Å, and lies 0.8 Å off the site, and one S atom has moved 0.7 Å off its site.", "These energies put the crystal 41 meV per atom above its competing phases of other formulas, so it is taken as level with them, which narrows the chemical potentials' range or fixes them.", "At a charge of −1 the defect can capture a hole from the valence-band top, which frees 0.86 eV. The atoms then move, by 5.0 amu^½ Å in mass-weighted distance, and give 0.21 eV to phonons, so the emission peaks at 0.65 eV. Of that relaxation, 0.03 eV is the correction for the cell's size, mostly for the ions' polarisation beyond it. The motion and its forces are only those within the cell. By the forces that set off that motion, the phonons' mean energy is 18 meV, and so the Huang–Rhys factor is 12. That makes the band 0.14 eV wide at half its height in the cold, and 0.25 eV at 300 K. The two states' parabolas cross 0.50 eV up, which is the classical barrier to capture without light. Any error in HSE06's gap passes into these energies. This capture is at the level (0/−1), 0.86 eV above the valence-band top and 0.18 eV below the conduction-band bottom. That isn't among the levels above, since the state at a charge of 0 misses being stable by 0.09 eV where it comes nearest. In that state, with one unpaired electron and 57% of the atoms' spin on two S, one Ge and one Te, it has 2 S at 2.55 to 2.62 Å, 2 Te at 2.97 to 3.23 Å and 1 Ge at 3.03 Å, where Cd had 2 S at 2.58 Å and 2 Te at 2.82 Å, and lies 0.9 Å off the site. Stiff modes rule the phonons' mean energy, so the Huang–Rhys factor is a lower bound. This isn't the light of a transition within Er's own d or f shells, which wasn't calculated. In our tests in GaN, this method's emission peaks were 0.15 to 0.9 eV too low.", "The 4f electrons of Er are held in the core, so any band edge, level or trapping that they would bring is left out. Not every starting structure settled in the search for a distortion that traps an electron at a charge of +1, so a lower state at a charge of 0 may have been missed.", "The level (+1/−1) lies so near the conduction-band bottom that the charge −1 may not be stable. This Er has its usual valence at a charge of +1, so at −1 the last electrons may be trapped on the host's atoms beside it. Only the nearest neighbours are listed, so longer bonds may be left out."]}, "run_times": {"this_property": ["Our DFT code, r²SCAN single point (8 atoms, 48 k-points): 9 s on 4 vCPUs (AMD EPYC).", "Our DFT code, HSE06 single point with band energies (8 atoms, 75 k-points, bands at 1 k-point): 76 s on 16 vCPUs (AMD EPYC).", "Our DFT code, r²SCAN single point with band energies (8 atoms, 5×5×5 k-mesh, bands at 4 k-points): 16 s on 4 vCPUs (AMD EPYC).", "Our DFT code, r²SCAN DFPT permittivity and Born charges with their ground state (8 atoms, 48 k-points): 2.9 min on 16 vCPUs (AMD EPYC).", "Our DFT code, r²SCAN DFPT Γ-point phonons with their ground state (8 atoms, 48 k-points): 14 min on 16 vCPUs (AMD EPYC).", "pydefect, finite-size charge corrections, 11 runs: 2 to 3 s each on 4 vCPUs (AMD EPYC), summing to 28 s.", "Its runs, timed or not, include those on the perfect crystal, and any on an element, but not those behind its hull of competing phases."]}}